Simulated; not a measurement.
{"formula": "Sn3N4", "space_group": "Fd-3m", "property": "point defect", "of": {"defect": "Nb on Sn's site", "site": ["Sn", "8a", 0.125, 0.125, 0.125]}, "method": {"name": "HSE06 supercell at one k-point, with the atoms held where r²SCAN left them after a search in PBEsol, and corrected for its size", "program": "VASP 6.6.1, with our DFT code for the band gap and the permittivities, and pydefect 0.10.1 for the correction"}, "notes": ["Only the nearest neighbours are listed, so longer bonds may be left out.", "A shallow level's depth isn't the hybrid's own, since the model takes its mass and permittivity from the study in r²SCAN."], "caution": "Some of these results are doubtful; see the notes after them.", "structure": {"origin_choice": 2, "cell": {"a": 9.037}, "sites": [["Sn", "8a", 0.125, 0.125, 0.125], ["Sn", "16d", 0.5, 0.5, 0.5], ["N", "32e", 0.259, 0.259, 0.259]], "relaxed_in": "r²SCAN", "starting_structure": "a calculated one from the Materials Project"}, "values": {"host_band_gap_eV": 1.64, "stable_charges": [1, 0], "transition_levels": [{"charges": "+1/0", "above_valence_band_eV": 1.64, "below_conduction_band_eV": 0.0, "kind": "shallow donor"}]}, "ground_state": {"method": "r²SCAN", "program": "our DFT code", "energy_above_hull_meV_per_atom": 89, "magnetic_order": "none"}, "notes_on_the_results": {"notes": ["Charges from +1 to −1 were calculated, in a supercell of 84 atoms whose images lie 11.1 Å apart. There, at one mean-value k-point, away from Γ, VASP relaxed ten defect structures with PBEsol, and then, with r²SCAN, the best at each charge that the defect held. A relaxation stops, often at its first step in the second functional, once it is predicted to gain under 4 meV more in the first or 8 meV in the second, and that gain is counted. One that runs out of steps may have up to 50 meV left. The size correction (after Kumagai and Oba) uses a static permittivity of 15.4. Of two sites it is on the one that is lowest at a charge of +1, by 0.73 eV in PBEsol. Its other charges were started only there, and on another site its levels may differ.", "VASP then ran HSE06 on two of the defect's structures and on the perfect cell, with the atoms held. Those are the states that were stable in r²SCAN or might become so, with any other spin that lay lowest in PBEsol but that neither of the two could hold, and the hybrid hasn't tested any other charge. The valence-band top is the perfect cell's highest level, moved by r²SCAN's step from its k-point to the true top, and the gap of 1.6 eV is HSE06's by our DFT code. These values leave out spin–orbit coupling, which hardly changes the ground state's gap.", "As the Fermi level rises through the gap, the defect's charge goes from +1 to 0. (+1/0) is shallow: no deeper state of its electron was found, and a hydrogen-like model with a calculated band mass of 0.13 free-electron masses binds it by under 0.01 eV. No negative state was found to be stable in the gap.", "Counting from the valence-band top, the study from r²SCAN's energies, in the same gap, has (+1/0) shallow, under 0.01 eV from the conduction-band bottom by a hydrogen-like model.", "At a charge of +1, it has 4 N at 2.00 Å, where Sn had 4 N at 2.10 Å.", "In HSE06 some of the charge is in a band at a charge of 0, so that state is left out.", "Where Nb has a partly filled d or f shell, its levels are less sure, since its structures and spins come from semilocal functionals, and a hybrid too can misplace such a shell. At a charge of −1 the extra electrons spread widely from each of the search's usual starting structures that settled in PBEsol, whose conduction band lies too low. So three distorted starting structures were relaxed again at a k-point where that band lies 0.99 eV higher. None gave a settled structure with those electrons localised in the gap. A DX centre isn't ruled out.", "These further numbers aren't settled. A state at a charge of 0 isn't counted, since some of the charge is in a band. If it is counted, then by HSE06's own states, at +1 and 0, (+1/0) lies 1.02 eV inside the conduction band. The energy of so spread an electron depends on the cell. At its one k-point, the perfect crystal's lowest empty level lies 1.26 eV above the conduction-band bottom, and the electron gains up to 0.12 eV by exchange with itself.", "The remaining notes are on the crystal's structure and ground state.", "At its size, the gap in r²SCAN is typically 20 to 40% too narrow, by our tests, and can be under half the real one."], "on_the_method": {"known_error": "Twenty donors' levels were 0.13 eV from measured ones on average, but the eight deeper than 0.1 eV were 0.3 off and the worst 1.2."}}, "run_times": {"this_property": ["Our DFT code, HSE06 single point with band energies (14 atoms, 5×5×5 k-mesh, bands at 1 k-point): 50 s on 16 vCPUs (AMD EPYC).", "Our DFT code, r²SCAN single point with band energies (14 atoms, 5×5×5 k-mesh, bands at 4 k-points): 6 s on 4 vCPUs (AMD EPYC).", "Our DFT code, r²SCAN DFPT Γ-point phonons, permittivity and Born charges with their ground state (14 atoms, 5×5×5 k-mesh, 7×7×7 k-mesh for the density and further k-points of its own for the field's response): 85 s on 4 vCPUs (AMD EPYC 9R45).", "pydefect, finite-size charge corrections, 11 runs: 2 to 3 s each on 4 vCPUs, summing to 24 s.", "Its runs, timed or not, include those on the perfect crystal, and the semilocal search for the defect's structures."]}}